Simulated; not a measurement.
{"formula": "Pr4N2Se3", "space_group": "C2/c", "property": "orbital make-up of the electronic states", "method": {"name": "r²SCAN, with Löwdin's projections of the states", "program": "our DFT code", "known_error": "In our tests on 61 crystals, our DFT code and VASP agreed within 0.05 eV on a centre and 1 point on a share nine times in ten, but another choice of orbitals often changes a share by 10 to 60% of itself, and typically moves a centre by 0.1 eV, or by 0.3 for an early metal's d and 0.7 for a metal's p."}, "notes": ["Our DFT code projects the states on free atoms' orbitals, made orthogonal by Löwdin's method, and our own script averages over energy, so counts and shares are approximate.", "A shell's centre is the mean energy of the middle 80% of its filled states, over all its element's atoms, and its marks are the means around their 10% and 90% points. Its count includes its share of the bonds, so a formally empty shell has one too.", "What a shell has below the lowest energy that is counted, as in the 2s bands of N, O and F, is left out, so its count can be short.", "Energies are from the valence-band top, and states are counted down to −12 eV. A shell may have gaps between its marks, so its centre is a mean and needn't be a level. Weight in a distant band can pull a mark far out, and the centre too.", "The shares of the highest filled and the lowest empty state are means over any states that are degenerate with them. Those within 0.3 eV can differ, since a flatter band nearby can outweigh that state.", "The rest of the states lies in shells that aren't named, such as most elements' outer s, or in no orbital, as between the atoms. Most metals' empty p shells aren't projected on, so their neighbours' counts and shares take in part of that weight.", "The d shell of Pr is wide enough to take in part of the neighbours' states, so its weight in the filled states can be too high.", "These states are calculated without spin–orbit coupling, which would split Se 4p.", "The remaining notes are on the crystal's structure and ground state.", "Pr is calculated as trivalent, with its 4f electrons held in the core, so their moment and levels are left out. Its PAW file is pslibrary's, regenerated with an added f projector that was set by agreement with VASP.", "The gap in r²SCAN is typically 20 to 30% too narrow, by our tests."], "values": {"filled_shells": {"Pr 5d": {"electrons_per_atom": 1.7, "centre_eV": -2.23, "lower_mark_eV": -8.6, "upper_mark_eV": -0.7}, "N 2p": {"electrons_per_atom": 4.0, "centre_eV": -1.21, "lower_mark_eV": -2.4, "upper_mark_eV": -0.3}, "Se 4p": {"electrons_per_atom": 4.7, "centre_eV": -1.88, "lower_mark_eV": -3.0, "upper_mark_eV": -0.5}}, "shares_within_0.3_eV_of_the_valence_band_top_percent": {"N 2p": 44, "Se 4p": 43, "Pr 5d": 9, "the rest": 4}, "shares_within_0.3_eV_of_the_conduction_band_bottom_percent": {"Pr 5d": 85, "N 2p": 4, "Se 4p": 4, "the rest": 7}, "shares_of_the_highest_filled_state_percent": {"Se 4p": 49, "N 2p": 39, "Pr 5d": 9, "the rest": 3}, "shares_of_the_lowest_empty_state_percent": {"Pr 5d": 86, "Se 4p": 4, "N 2p": 3, "the rest": 6}}, "structure": {"cell": {"a": 13.255, "b": 10.307, "c": 6.539, "beta": 89.8}, "sites": [["Pr", "8f", 0.126, 0.1833, 0.0297], ["Pr", "8f", 0.1647, 0.4204, 0.5717], ["N", "8f", 0.2056, 0.3761, 0.9149], ["Se", "4e", 0, 0.4034, 0.25], ["Se", "8f", 0.1157, 0.1313, 0.5348]], "relaxed_in": "r²SCAN", "starting_structure": "a measured one from the Crystallography Open Database"}, "ground_state": {"method": "r²SCAN", "program": "our DFT code", "energy_above_hull_meV_per_atom": 0, "magnetic_order_without_4f_moments": "none"}, "run_times": {"this_property": ["Our DFT code, r²SCAN single point with density of states (18 atoms, 36 k-points, 441-point k-mesh for the density of states): 61 s on 16 vCPUs (AMD EPYC)."]}}